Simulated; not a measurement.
{"formula": "C32H28Br2N8O2", "space_group": "P-1", "property": "electric field gradients and quadrupole couplings", "method": {"name": "r²SCAN+rVV10", "program": "dft", "known_error": "In our tests on 74 crystals, 83 quadrupole couplings of various elements lay typically 10% from the measured ones, and within 25% four times in five, though small ones can be far off."}, "notes": ["The gradients are for atoms at rest. Vzz is the tensor's principal value of largest size. A coupling is the size of eQVzz/h, for the isotope's tabulated quadrupole moment Q (Stone, IAEA, INDC(NDS)-0833, 2021). A site's number counts its element's sites in the structure's order.", "Our tests had no ²H, and no ¹⁴N in a molecule. Where water or a CH₃, NH₃ or NH₄ group turns, a measured coupling is an average, and can be far smaller.", "The remaining notes are on the crystal's structure and ground state.", "In a crystal of molecules, the gap in r²SCAN+rVV10 was typically 35 to 45% narrower than by G₀W₀ in our tests."], "values": {"sites": {"C1": {"Vzz_1e21_V_per_m2": 2.69, "asymmetry": 0.11}, "C2": {"Vzz_1e21_V_per_m2": -1.51, "asymmetry": 0.66}, "C3": {"Vzz_1e21_V_per_m2": 2.62, "asymmetry": 0.19}, "C4": {"Vzz_1e21_V_per_m2": 2.5, "asymmetry": 0.59}, "C5": {"Vzz_1e21_V_per_m2": 2.17, "asymmetry": 0.79}, "C6": {"Vzz_1e21_V_per_m2": 2.68, "asymmetry": 0.13}, "C7": {"Vzz_1e21_V_per_m2": -3.54, "asymmetry": 0.06}, "C8": {"Vzz_1e21_V_per_m2": 3.19, "asymmetry": 0.32}, "C9": {"Vzz_1e21_V_per_m2": 2.77, "asymmetry": 0.08}, "C10": {"Vzz_1e21_V_per_m2": -3.41, "asymmetry": 0.55}, "C11": {"Vzz_1e21_V_per_m2": 3.03, "asymmetry": 0.16}, "C12": {"Vzz_1e21_V_per_m2": -1.99, "asymmetry": 0.04}, "C13": {"Vzz_1e21_V_per_m2": 2.57, "asymmetry": 0.24}, "C14": {"Vzz_1e21_V_per_m2": 1.22, "asymmetry": 0.34}, "C15": {"Vzz_1e21_V_per_m2": -2.48, "asymmetry": 0.57}, "C16": {"Vzz_1e21_V_per_m2": -2.01, "asymmetry": 0.05}, "H1": {"Vzz_1e21_V_per_m2": 2.87, "asymmetry": 0.07, "isotope": "2H", "quadrupole_coupling_size_MHz": 0.198, "highest_NQR_line_MHz": 0.152}, "H2": {"Vzz_1e21_V_per_m2": 2.66, "asymmetry": 0.07, "isotope": "2H", "quadrupole_coupling_size_MHz": 0.184, "highest_NQR_line_MHz": 0.141}, "H3": {"Vzz_1e21_V_per_m2": 2.63, "asymmetry": 0.08, "isotope": "2H", "quadrupole_coupling_size_MHz": 0.182, "highest_NQR_line_MHz": 0.14}, "H4": {"Vzz_1e21_V_per_m2": 2.85, "asymmetry": 0.07, "isotope": "2H", "quadrupole_coupling_size_MHz": 0.197, "highest_NQR_line_MHz": 0.151}, "H5": {"Vzz_1e21_V_per_m2": 1.11, "asymmetry": 0.35, "isotope": "2H", "quadrupole_coupling_size_MHz": 0.077, "highest_NQR_line_MHz": 0.064}, "H6": {"Vzz_1e21_V_per_m2": 2.84, "asymmetry": 0.07, "isotope": "2H", "quadrupole_coupling_size_MHz": 0.196, "highest_NQR_line_MHz": 0.151}, "H7": {"Vzz_1e21_V_per_m2": 2.86, "asymmetry": 0.09, "isotope": "2H", "quadrupole_coupling_size_MHz": 0.198, "highest_NQR_line_MHz": 0.153}, "H8": {"Vzz_1e21_V_per_m2": 2.86, "asymmetry": 0.07, "isotope": "2H", "quadrupole_coupling_size_MHz": 0.198, "highest_NQR_line_MHz": 0.152}, "H9": {"Vzz_1e21_V_per_m2": 2.7, "asymmetry": 0.04, "isotope": "2H", "quadrupole_coupling_size_MHz": 0.187, "highest_NQR_line_MHz": 0.142}, "H10": {"Vzz_1e21_V_per_m2": 2.77, "asymmetry": 0.04, "isotope": "2H", "quadrupole_coupling_size_MHz": 0.192, "highest_NQR_line_MHz": 0.146}, "H11": {"Vzz_1e21_V_per_m2": 2.9, "asymmetry": 0.06, "isotope": "2H", "quadrupole_coupling_size_MHz": 0.2, "highest_NQR_line_MHz": 0.153}, "H12": {"Vzz_1e21_V_per_m2": 2.88, "asymmetry": 0.12, "isotope": "2H", "quadrupole_coupling_size_MHz": 0.199, "highest_NQR_line_MHz": 0.155}, "H13": {"Vzz_1e21_V_per_m2": 2.79, "asymmetry": 0.04, "isotope": "2H", "quadrupole_coupling_size_MHz": 0.192, "highest_NQR_line_MHz": 0.146}, "H14": {"Vzz_1e21_V_per_m2": 2.9, "asymmetry": 0.06, "isotope": "2H", "quadrupole_coupling_size_MHz": 0.2, "highest_NQR_line_MHz": 0.153}, "O": {"Vzz_1e21_V_per_m2": 19.8, "asymmetry": 0.17, "isotope": "17O", "quadrupole_coupling_size_MHz": 12.3, "highest_NQR_line_MHz": 3.65}, "N1": {"Vzz_1e21_V_per_m2": -11.5, "asymmetry": 0.3, "isotope": "14N", "quadrupole_coupling_size_MHz": 5.68, "highest_NQR_line_MHz": 4.69}, "N2": {"Vzz_1e21_V_per_m2": -8.63, "asymmetry": 0.02, "isotope": "14N", "quadrupole_coupling_size_MHz": 4.26, "highest_NQR_line_MHz": 3.22}, "N3": {"Vzz_1e21_V_per_m2": -5.53, "asymmetry": 0.5, "isotope": "14N", "quadrupole_coupling_size_MHz": 2.73, "highest_NQR_line_MHz": 2.39}, "N4": {"Vzz_1e21_V_per_m2": -5.58, "asymmetry": 0.18, "isotope": "14N", "quadrupole_coupling_size_MHz": 2.76, "highest_NQR_line_MHz": 2.19}, "Br": {"Vzz_1e21_V_per_m2": 73.2, "asymmetry": 0.1, "Vzz_axis": "towards a neighbouring C", "isotope": "79Br", "quadrupole_coupling_size_MHz": 546, "highest_NQR_line_MHz": 274}}}, "structure": {"cell": {"a": 6.91, "b": 10.367, "c": 11.199, "alpha": 76.49, "beta": 75.84, "gamma": 84.13}, "sites": [["C", "2i", 0.0096, 0.084, 0.1526], ["C", "2i", 0.0462, 0.0961, 0.6532], ["C", "2i", 0.0499, 0.84, 0.9532], ["C", "2i", 0.0694, 0.5164, 0.8689], ["C", "2i", 0.1111, 0.0138, 0.7632], ["C", "2i", 0.133, 0.4644, 0.078], ["C", "2i", 0.1266, 0.9373, 0.3797], ["C", "2i", 0.1358, 0.5338, 0.7273], ["C", "2i", 0.202, 0.4808, 0.9482], ["C", "2i", 0.2327, 0.8619, 0.9735], ["C", "2i", 0.2962, 0.0322, 0.7851], ["C", "2i", 0.3508, 0.5672, 0.3859], ["C", "2i", 0.3573, 0.9566, 0.8898], ["C", "2i", 0.4283, 0.7502, 0.672], ["C", "2i", 0.4527, 0.4031, 0.6538], ["C", "2i", 0.4837, 0.6122, 0.6579], ["H", "2i", 0.0446, 0.2353, 0.9818], ["H", "2i", 0.0653, 0.4618, 0.696], ["H", "2i", 0.0868, 0.6324, 0.6811], ["H", "2i", 0.1522, 0.1011, 0.1694], ["H", "2i", 0.1715, 0.3424, 0.4435], ["H", "2i", 0.2379, 0.4369, 0.1389], ["H", "2i", 0.223, 0.6292, 0.4187], ["H", "2i", 0.3602, 0.4647, 0.9091], ["H", "2i", 0.3441, 0.8028, 0.6026], ["H", "2i", 0.3356, 0.7525, 0.7657], ["H", "2i", 0.3957, 0.1025, 0.7176], ["H", "2i", 0.3752, 0.316, 0.6594], ["H", "2i", 0.4383, 0.1953, 0.3431], ["H", "2i", 0.5017, 0.9707, 0.905], ["O", "2i", 0.0689, 0.2667, 0.4888], ["N", "2i", 0.1438, 0.1992, 0.5869], ["N", "2i", 0.2656, 0.9634, 0.408], ["N", "2i", 0.3333, 0.4372, 0.3821], ["N", "2i", 0.3499, 0.5175, 0.681], ["Br", "2i", 0.3174, 0.7599, 0.1179]], "relaxed_in": "r²SCAN+rVV10", "starting_structure": "a measured one from the Crystallography Open Database"}, "ground_state": {"method": "r²SCAN+rVV10", "program": "dft", "energy_above_hull_meV_per_atom": 305, "magnetic_order": "none"}, "notes_on_the_results": {"notes": ["By Löwdin's projections, Br's p orbital along the axis of Vzz holds 1.20 electrons, and the two across it 1.94 each on average. These counts move charge from anions to cations, so they compare only between sites with like neighbours, and to about 0.03 electron. In our tests such counts followed large changes of a gradient, but not always those of about 10%."]}, "run_times": {"this_property": ["r²SCAN+rVV10 single point with electric field gradients (72 atoms, 60 k-points): 33 s on 16 vCPUs (AMD EPYC).", "r²SCAN+rVV10 single point (72 atoms, 60 k-points): 51 s on 16 vCPUs (AMD EPYC).", "Together these used 22 vCPU-minutes."]}}